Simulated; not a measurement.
{"formula": "C14H10O2N2Br2", "space_group": "P-1", "property": "Bader charges", "method": {"name": "r²SCAN+rVV10, with Bader's analysis of the density", "program": "our DFT code", "known_error": "In our tests on over 100 crystals, our DFT code's and VASP's mean charges of an element differed by 0.01 e in the median, and by about 0.3 e at most, in perchlorates, where our DFT code's match a calculation with all the electrons."}, "notes": ["Sites are numbered by element in the order of the structure's list, and are given only where an element's atoms differ by 0.05 e or more.", "A Bader charge is not an oxidation state: in a salt it's usually smaller, and in an alloy it also counts how the atoms share the space.", "Our own script averages the atoms' charges, and gives any maximum of the density on a bond between two like atoms of a non-metal or metalloid to those atoms."], "caution": "The crystal's structure or ground state is in some doubt; see the notes after the results.", "values": {"mean_charges_e": {"C": 0.17, "H": 0.2, "O": -1.21, "N": -0.86, "Br": -0.1}, "charges_of_unlike_sites_e": {"C1": 0.02, "C2": 0.65, "C3": 0.01, "C4": -0.1, "C5": 0.02, "C6": 0.6, "C7": -0.01, "H1": 0.09, "H2": 0.1, "H3": 0.63, "H4": 0.08, "H5": 0.08}, "mean_basin_volumes_Å3": {"C": 9.8, "H": 5.3, "O": 17.2, "N": 14.2, "Br": 36.2}}, "structure": {"cell": {"a": 6.348, "b": 7.099, "c": 7.728, "alpha": 81.25, "beta": 80.41, "gamma": 72.26}, "sites": [["C", "2i", 0.0191, 0.1827, 0.1285], ["C", "2i", 0.0925, 0.0893, 0.2947], ["C", "2i", 0.108, 0.6466, 0.2029], ["C", "2i", 0.1153, 0.2955, 0.8239], ["C", "2i", 0.1796, 0.2124, 0.9867], ["C", "2i", 0.208, 0.7621, 0.8986], ["C", "2i", 0.2677, 0.6756, 0.0646], ["H", "2i", 0.157, 0.5812, 0.3314], ["H", "2i", 0.2699, 0.0497, 0.3075], ["H", "2i", 0.2916, 0.8607, 0.6641], ["H", "2i", 0.353, 0.1666, 0.0087], ["H", "2i", 0.4409, 0.6321, 0.0856], ["O", "2i", 0.3674, 0.7928, 0.7699], ["N", "2i", 0.0479, 0.9515, 0.5736], ["Br", "2i", 0.3329, 0.3279, 0.6288]], "relaxed_in": "r²SCAN+rVV10", "starting_structure": "a measured one from the Crystallography Open Database"}, "ground_state": {"method": "r²SCAN+rVV10", "program": "our DFT code", "energy_above_hull_meV_per_atom": 337, "magnetic_order": "none"}, "notes_on_the_results": {"notes": ["The remaining notes are on the crystal's structure and ground state.", "Its volume ends 7% smaller than in the measured structure from which it began. The calculation leaves out thermal and zero-point expansion.", "In our tests on crystals of molecules, so narrow a gap in r²SCAN+rVV10 was typically 25 to 40% narrower than HSE06's, which may itself be too narrow."]}, "run_times": {"this_property": ["Our DFT code, r²SCAN+rVV10 single point with Bader charges (30 atoms, 140 k-points): 25 s on 16 vCPUs (AMD EPYC)."]}}